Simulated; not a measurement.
{"formula": "CaRh2", "space_group": "Fd-3m", "property": "electron–phonon coupling and superconductivity", "method": {"name": "Harmonic phonons and their coupling to the electrons by linear response in r²SCAN, without spin–orbit coupling, and then the isotropic Eliashberg equations, with an assumed μ* of 0.13, the conventional value (arXiv:cond-mat/9604124), which we take at the phonons' root mean square energy", "program": "dft", "known_error": "In our tests on 39 superconductors it gave 0.3 to 5.5 times the measured transition temperature, and typically 1.3 times, on 20 its λ was typically 1.5 times the value inferred from experiment, and a few metals that hardly superconduct, or don't, got transitions of up to 12 K."}, "notes": ["The mesh of phonons stands for a supercell 13 Å wide. The electrons' smearing of 0.4 eV, with which the phonons were calculated, can hide a weak charge-density wave. For the sums over the Fermi surface, the phonons and their coupling were interpolated onto a much denser mesh.", "Our own script gets the gap at 0 K, which is Δ and not 2Δ, from the isotropic transition by Mitrović's fit, the coherence length from that gap, and the penetration depth from λ and the plasma energy, as means over directions for a crystal without defects.", "The remaining notes are on the crystal's structure and ground state.", "A real form can lie above another if it is made at high pressure or temperature. DFT can also misrank two forms, as r²SCAN puts rutile above anatase, and hcp Co above bcc."], "caution": "Some of these results are doubtful; see the notes after them.", "structure": {"origin_choice": 2, "cell": {"a": 7.502}, "sites": [["Ca", "8a", 0.125, 0.125, 0.125], ["Rh", "16d", 0.5, 0.5, 0.5]], "relaxed_in": "r²SCAN", "starting_structure": "a calculated one from the Materials Project"}, "values": {"electron_phonon_coupling_lambda": 1.76, "lambda_by_the_element_that_moves": {"Ca": 0.17, "Rh": 1.59}, "three_lowest_branches_share_of_lambda_percent": 58, "most_strongly_coupled_share_of_the_zone_that_gives_half_of_lambda_percent": 45, "superconducting_temperature_K": 17, "superconducting_temperature_at_other_mu_star_K": {"0.10": 19, "0.16": 15}, "superconducting_temperature_anisotropic_K": 17, "superconducting_temperature_by_mcmillans_formula_K": 15, "superconducting_temperature_by_allen_and_dynes_formula_K": 17, "superconducting_gap_meV": 3.3, "gap_spread_percent": 19, "london_penetration_depth_nm": 68, "coherence_length_nm": 8.2, "sommerfeld_coefficient_with_phonon_enhancement_mJ_per_K2_per_mol_of_formula_units": 24, "states_of_both_spins_at_fermi_level_per_eV_per_atom": 1.21, "plasma_energy_eV": 4.8, "root_mean_square_fermi_speed_1e6_m_per_s": 0.36, "coupling_weighted_logarithmic_mean_phonon_energy_meV": 11, "coupling_weighted_root_mean_square_phonon_energy_meV": 12, "lambda_times_mean_square_phonon_energy_meV2": 260, "phonon_energy_below_which_half_of_lambda_lies_meV": 10, "highest_phonon_energy_meV": 32}, "measured": ["The measured superconducting critical temperature is 5.13 K, by magnetisation, resistivity and heat capacity (Górnicka et al., Journal of Alloys and Compounds, 2019).", "Measured: electron–phonon coupling constant 0.63 (polycrystal, by McMillan's formula, McMillan equation).", "Measured: superconducting temperature 6.4 K (C15)."], "ground_state": {"method": "r²SCAN", "program": "dft", "energy_above_hull_meV_per_atom": 7, "magnetic_order": "none"}, "notes_on_the_results": {"notes": ["The density of states is averaged over much less than 0.1 eV, and a mean over that range differs from it.", "The anisotropic transition temperature is from equations that let the gap vary over the Fermi surface, and follow the density of states away from the Fermi level. At a quarter of that temperature, the middle 90% of the states at the Fermi level have gaps of 2.94 to 3.58 meV, a spread of 19% of their mean.", "With an eighth of the points on the mesh for the Fermi surface, λ comes out 12% lower, and the transition 2.2 K lower. That is usually mostly the coarser mesh's own error, and no error bar. The full mesh's density of states is within 3% of the converged one. The phonons' own mesh wasn't refined. At q = (0.5, 0.5, 0.5) in the reciprocal axes of the cell that is given, where a distortion would double the primitive cell, the phonons are merely interpolated, so an instability there could be missed.", "Its λ is over 1.3, and one so large is often overstated. In our test, three compounds with one got about two to four times the λ that measurements give. Spin fluctuations are left out, and if they are strong here they would lower the transition, or remove it.", "The remaining notes are on the crystal's structure and ground state.", "The crystal lies 7 meV per atom above another structure of this formula, one built by analogy with a form of Ca₂RhAl₃, in space group P6_3/mmc."]}, "run_times": {"this_property": ["r²SCAN single point, 2 runs (6 atoms): 4 s (5×5×5 k-mesh) and 7 s (1,024 k-points) on 4 vCPUs (AMD EPYC).", "r²SCAN relaxation (6 atoms, 7×7×7 k-mesh, 2 steps): 6 s on 4 vCPUs (AMD EPYC).", "r²SCAN DFPT electron–phonon coupling with its ground state, Boltzmann resistivity and Eliashberg equations (6 atoms, 432 k-points, 16-point q-mesh, 8,192-point fine k- and q-mesh): 19 min on 16 vCPUs (AMD EPYC).", "Together these used 5.2 vCPU-hours."]}}